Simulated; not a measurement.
{"formula": "MgBi2", "space_group": "C2/m", "property": "orbital make-up of the electronic states", "method": {"name": "r²SCAN+rVV10, with Löwdin's projections of the states", "program": "our DFT code", "known_error": "In our tests on 61 crystals, our DFT code and VASP agreed within 0.05 eV on a centre and 1 point on a share nine times in ten, but another choice of orbitals often changes a share by 10 to 60% of itself, and typically moves a centre by 0.1 eV, or by 0.3 for an early metal's d and 0.7 for a metal's p."}, "notes": ["Our DFT code projects the states on free atoms' orbitals, made orthogonal by Löwdin's method, and our own script averages over energy, so counts and shares are approximate.", "A shell's centre is the mean energy of the middle 80% of its filled states, over all its element's atoms, and its marks are the means around their 10% and 90% points. Its count includes its share of the bonds, so a formally empty shell has one too.", "Energies are from the Fermi level, and states are counted down to −17 eV. A shell may have gaps between its marks, so its centre is a mean and needn't be a level. Weight in a distant band can pull a mark far out, and the centre too.", "Densities of states are of both spins, and are converged to about 5%, except beside narrow peaks and in dips. Those at the Fermi level are averaged over about 0.1 eV, so beside a steep edge they take in its tail.", "The rest of the states lies in shells that aren't named, such as most elements' outer s, or in no orbital, as between the atoms. Most metals' empty p shells aren't projected on, so their neighbours' counts and shares take in part of that weight.", "These states are calculated without spin–orbit coupling, which would split Bi 6p."], "caution": "The crystal's structure or ground state is in some doubt; see the notes after the results.", "structure": {"cell": {"a": 12.838, "b": 3.385, "c": 8.122, "beta": 99.77}, "sites": [["Mg", "4i", 0.1334, 0, 0.0068], ["Bi", "4i", 0.2502, 0, 0.7058], ["Bi", "4i", 0.4968, 0, 0.7171]], "relaxed_in": "r²SCAN+rVV10", "starting_structure": "a calculated one from the Materials Project"}, "values": {"filled_shells": {"Bi 6s": {"electrons_per_atom": 1.9, "centre_eV": -10.9, "lower_mark_eV": -12.4, "upper_mark_eV": -6.4}, "Bi 6p": {"electrons_per_atom": 3.5, "centre_eV": -2.63, "lower_mark_eV": -6.0, "upper_mark_eV": -0.7}}, "states_at_the_fermi_level_per_eV_per_atom": 0.39, "mean_states_per_eV_per_atom_in_ranges_from_the_fermi_level": {"−1.5 to 0 eV": 0.52, "−0.3 to 0 eV": 0.38, "0 to 0.3 eV": 0.4, "0 to 1.5 eV": 0.41}, "shares_at_the_fermi_level_percent": {"Bi 6p": 84, "Bi 6s": 4, "the rest": 12}, "states_at_the_fermi_level_per_eV_per_atom_of_its_element": {"Bi 6s": 0.024, "Bi 6p": 0.49}}, "ground_state": {"method": "r²SCAN+rVV10", "program": "our DFT code", "energy_above_hull_meV_per_atom": 110, "magnetic_order": "none"}, "notes_on_the_results": {"notes": ["Within 1.5 eV of the Fermi level the density of states, per eV and atom and averaged over about 0.1 eV, is highest (0.69) at −1.20 eV. Within 1.5 eV of the Fermi level it is lowest (0.34) at +0.50 eV.", "The remaining notes are on the crystal's structure and ground state.", "The crystal's relaxation moved far from the starting structure.", "The crystal's strongest bonds, judged by their lengths, formed layers before its relaxation, and now form a three-dimensional network."]}, "run_times": {"this_property": ["Our DFT code, r²SCAN+rVV10 single point with density of states (6 atoms, 605 k-points, 3,200-point k-mesh for the density of states): 64 s on 16 vCPUs (Intel Xeon)."]}}